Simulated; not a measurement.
{"step": "SiH3SiH* → SiH3* + SiH*", "face": "TiSi(210)", "about": "Part of a network of reactions for the thermal atomic layer deposition of TiSi on itself. The slab was cut from the crystal at rev-vdW-DF2's lattice (a = 6.520, b = 3.632, c = 4.994 Å), and is 8.2 Å thick, with its lowest 56% of atoms held and Si outermost. In rev-vdW-DF2 it had the lowest surface energy of 38 endings of 9 low-index faces that aren't polar, each in its smallest cell, at chemical potentials midway between those of the film's equilibria with its two neighbouring solids. In rev-vdW-DF2's tests of this slab with Cl, CO and an adatom, a finer k-mesh than the energies' moved an energy of adsorption by up to 0.005 eV (0.3%), a wider cell (where the site was the same) by 0.006 eV (0.4%), and more held layers by 0.03 eV (1.6%), where the percentages are of those energies' mean size.", "method": "Plane-wave PAW DFT in our DFT code. rev-vdW-DF2 made the structures and vibrations, from starts that learned potentials proposed, and r²SCAN+rVV10, optB88-vdW and RPBE are single points on those structures. optB88-vdW is close kin to rev-vdW-DF2, so their agreement shows little, and RPBE has no dispersion, so it binds large fragments too weakly. A star marks what is adsorbed. Each fragment is alone in its cell on a clean face, where a film that grows is crowded and rough. Energies are electronic, with no zero-point energy unless they say so. The slab is Ti32Si32, with its lowest 36 atoms held, in a cell of 0.97 nm² by 25 Å, with a dipole correction. Its k-mesh is 2×2 shifted for structures and 3×3 shifted for energies, which are extrapolated from a Gaussian smearing of 0.2 eV. Each energy had a search for lower electronic states. rev-vdW-DF2's also tested for a magnet, and the other methods have spin only where it found one. Wavenumbers are with the slab held still, so by the reduced mass the stretch of a bond to one of its atoms is too low, by up to about half where that atom is much the lighter. Reactants and products are each at their lowest found, and apart, from runs that aren't among those timed here. Atoms count as bonded within 1.22 times the sum of their covalent radii plus 0.1 Å, and hollows of different stacking aren't told apart.", "search": "The learned potential PET-MAD began 18 scans and 40 guesses with the bonds half made, and refined the lowest, which it also tried at 24 other places. Another learned potential climbed from 32 copies of the lowest tops. DFT tried 3 of the lowest paths, and a lower one may exist. Moves between sites and conformers are taken to be faster than the step. One calculator jumped between all these structures, which is the likely cause of any warning on its trajectory's energy.", "known_errors": ["Against 15 barriers of small molecules on Ru, Rh, Ir and NiAl, derived from measurements (three are those of functionals that match molecular beams, one of them RPBE), the mean absolute error was 0.41 eV (46% of the mean size) in rev-vdW-DF2, 0.50 (55%) in r²SCAN+rVV10, 0.35 (39%) in optB88-vdW and 0.16 (18%) in RPBE. On average rev-vdW-DF2 put the 7 from the gas 0.56 eV (77%) too low, the 5 splittings on the surface 0.29 eV (31%) too low and the 3 recombinations 0.28 eV (22%) too high. In rev-vdW-DF2, 29 differences between them of over 0.2 eV (0.87 on average) were 58% off, and 86% had the right sign. So rev-vdW-DF2 missed our pass mark (0.2 eV and 25%, with differences under 50% off and 85% right in sign). RPBE met it. Trends between faces are barely tested. No measured case had a halogen, a precursor or a large ligand, or was on Mo or a silicide.", "A random 162 steps were searched again on PET-MAD alone, about three times as hard and from another seed. In rev-vdW-DF2 its top was over 0.1 eV lower (about 14% of a typical barrier) in 24, and that much higher in 11. Only 10 of the lower ones were converged saddles that lead to the products, and those were at most 0.5 eV lower.", "As a test of the program alone, VASP made r²SCAN+rVV10 single points on the same structures for 1099 steps of smaller fragments without spin. Its barriers differed from our DFT code's by a mean 0.004 eV (0.6% of their mean size), and by at most 0.03."], "outcome": "The top is a saddle that was converged on DFT's forces, with a negative curvature along its mode. DFT relaxations from its two sides gave the structures before and after it. Those could stop at 0.05 eV/Å, so either may be a shelf and no true minimum.", "top_above_the_reactants_eV": {"rev-vdW-DF2": 0.35, "r²SCAN+rVV10": 0.46, "optB88-vdW": 0.43, "RPBE": 0.52, "range": "0.17 eV, 39% of their mean size (0.11 eV without RPBE)"}, "reaction_energy_eV": {"rev-vdW-DF2": 0.14, "r²SCAN+rVV10": 0.2, "optB88-vdW": 0.15, "RPBE": 0.23, "range": "0.09 eV, 50% of their mean size (0.06 eV without RPBE)", "signs": "agree"}, "rates": {"about": "By transition-state theory, at kT/h over the highest in free energy of the top and the two sides, with no tunnelling, diffusion or count of equivalent paths. Where two fragments meet, a constant is per site, and is to be multiplied by both coverages. The adsorbate's atoms vibrate harmonically on a rigid slab, with imaginary modes and those under 50 cm⁻¹ raised to that, which understates the entropy of what is loosely bound.", "°C": [200, 300, 400], "forward": {"rev-vdW-DF2_zero_point_change_to_the_top_eV": -0.04, "rev-vdW-DF2_prefactor_over_the_top_at_300_°C_per_s": "4.1e+12", "log10_rate_constant_per_s": {"rev-vdW-DF2": [9.3, 9.9, 10.3], "r²SCAN+rVV10": [8.0, 8.9, 9.4], "optB88-vdW": [8.4, 9.2, 9.7], "RPBE": [7.4, 8.3, 9.0], "range": [1.9, 1.6, 1.3], "range_without_RPBE": [1.3, 1.0, 0.9]}}, "backward": {"rev-vdW-DF2_zero_point_change_to_the_top_eV": -0.02, "rev-vdW-DF2_prefactor_over_the_top_at_300_°C_per_s": "4.1e+12", "log10_rate_constant_per_s": {"rev-vdW-DF2": [10.6, 10.9, 11.2], "r²SCAN+rVV10": [10.0, 10.5, 10.8], "optB88-vdW": [9.9, 10.4, 10.7], "RPBE": [9.7, 10.2, 10.6], "range": [0.9, 0.7, 0.6], "range_without_RPBE": [0.7, 0.5, 0.5]}}}, "in_rev-vdW-DF2": {"apart": {"SiH3SiH*": "Si to 1 Si and 2 Ti (×2); H to 1 Ti", "SiH3*": "Si to 1 Si and 2 Ti; H to 1 Ti (×2)", "SiH*": "Si to 1 Si and 2 Ti; H to 1 Ti"}, "along_the_path": {"before": {"eV_against_the_top_on_the_structures_mesh": -0.26, "parting_Si1–Si3_Å": 2.48, "bonded": "Si to 1 Si and 2 Ti (×2); H to 1 Ti (×3)"}, "top": {"eV_against_the_top_on_the_structures_mesh": 0.0, "parting_Si1–Si3_Å": 3.65, "bonded": "Si to 2 Si and 2 Ti; H to 1 Ti (×3); Si to 1 Si and 2 Ti"}, "after": {"eV_against_the_top_on_the_structures_mesh": -0.03, "parting_Si1–Si3_Å": 4.24, "bonded": "Si to 2 Si and 2 Ti; H to 1 Ti (×3); Si to 1 Si and 2 Ti"}}, "at_the_top": {"bonds_to_the_slab_Å": {"Si1–Si(s)": [2.52, 2.89], "Si1–Ti(s)": [2.59, 2.61], "H2–Ti(s)": [1.92], "Si3–Si(s)": [2.33], "Si3–Ti(s)": [2.56, 2.62], "H4–Ti(s)": [1.9], "H5–Ti(s)": [1.91]}, "own_bonds_Å": {"Si1–H2": 1.6, "Si3–H4": 1.62, "Si3–H5": 1.61, "Si3–H6": 1.49}, "bader_charge_e": -0.83, "bader_charges_e": {"Si1": 0.27, "H2": -0.64, "Si3": 1.42, "H4": -0.64, "H5": -0.63, "H6": -0.62}, "work_function_eV": {"clean": 4.59, "with_it": 4.51}, "d_band_centre_of_the_bonded_atoms_when_clean_eV": 1.05, "largest_move_of_a_slab_atom_Å": 0.19, "wavenumbers_cm-1": "45i 124 187 199 255 320 359 460 495 503 660 1039 1284 1322 1443 1458 1545 2162", "structure_Å": "Si1 0.00 0.00 1.30; H2 0.89 1.32 1.13; Si3 -3.36 1.40 1.45; H4 -2.00 2.28 1.51; H5 -3.89 -0.09 1.16; H6 -3.68 1.45 2.91; Si(s) -1.40 0.10 -0.80; Ti(s) 0.92 1.28 -0.79; Ti(s) 0.31 -1.91 -0.42; Si(s) 2.49 -0.68 0.01; Ti(s) -3.96 0.12 -0.74; Ti(s) -1.95 2.53 -0.37; Si(s) -4.72 2.58 -0.03"}}, "run_times": ["a search for a fragment's poses with the learned potential PET-MAD (70 atoms): 149 s on 16 vCPUs (AMD EPYC).", "a search for a step's saddles with the learned potential PET-MAD (70 atoms): 318 s on 16 vCPUs (Intel Xeon).", "rev-vdW-DF2 search for a saddle and its ends in our DFT code, with the learned potential PET-MAD choosing the steps, 2 runs (70 atoms): 232 to 1,344 s each on 16 vCPUs (Intel Xeon).", "rev-vdW-DF2 relaxation of a slab in our DFT code (64 atoms): 52 s on 16 vCPUs (Intel Xeon).", "rev-vdW-DF2 single point on a slab in our DFT code, with a search for lower electronic states, 3 runs (64 to 70 atoms): 60 to 335 s each on 16 vCPUs (AMD EPYC, Intel Xeon).", "r²SCAN+rVV10 single point on a slab in our DFT code, with a search for lower electronic states, 2 runs (64 to 70 atoms): 271 to 346 s each on 16 vCPUs (Intel Xeon).", "optB88-vdW single point on a slab in our DFT code, with a search for lower electronic states, 2 runs (64 to 70 atoms): 56 to 72 s each on 16 vCPUs (Intel Xeon).", "RPBE single point on a slab in our DFT code, with a search for lower electronic states, 2 runs (64 to 70 atoms): 32 to 70 s each on 16 vCPUs (Intel Xeon).", "searches for saddles and their ends with a learned potential, and not DFT (70 atoms): 17 s on one shared H100.", "rev-vdW-DF2 force constants of an adsorbate by finite differences in our DFT code (70 atoms): 575 s on 16 vCPUs (Intel Xeon)."]}